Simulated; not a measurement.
{"formula": "Ca3InP", "space_group": "C2/m", "property": "orbital make-up of the electronic states", "method": {"name": "r²SCAN+rVV10, with Löwdin's projections of the states", "program": "our DFT code", "known_error": "In our tests on 61 crystals, our DFT code and VASP agreed within 0.05 eV on a centre and 1 point on a share nine times in ten, but another choice of orbitals often changes a share by 10 to 60% of itself, and typically moves a centre by 0.1 eV, or by 0.3 for an early metal's d and 0.7 for a metal's p."}, "notes": ["Our DFT code projects the states on free atoms' orbitals, made orthogonal by Löwdin's method, and our own script averages over energy, so counts and shares are approximate.", "A shell's centre is the mean energy of the middle 80% of its filled states, over all its element's atoms, and its marks are the means around their 10% and 90% points. Its count includes its share of the bonds, so a formally empty shell has one too.", "Energies are from the Fermi level, and states are counted down to −17 eV. A shell may have gaps between its marks, so its centre is a mean and needn't be a level. Weight in a distant band can pull a mark far out, and the centre too.", "Densities of states are of both spins, and are converged to about 5%, except beside narrow peaks and in dips. Those at the Fermi level are averaged over about 0.1 eV, so beside a steep edge they take in its tail.", "The rest of the states lies in shells that aren't named, such as most elements' outer s, or in no orbital, as between the atoms. Most metals' empty p shells aren't projected on, so their neighbours' counts and shares take in part of that weight.", "The empty d shell of Ca is projected on for the shares, and not for the counts.", "The d shell of Ca is wide enough to take in part of the neighbours' states, so its weight at the Fermi level can be too high.", "These states are calculated without spin–orbit coupling, which would split In 5p."], "structure": {"cell": {"a": 12.682, "b": 5.657, "c": 8.959, "beta": 109.54}, "sites": [["Ca", "4i", 0.0942, 0, 0.2185], ["Ca", "4i", 0.1728, 0, 0.6434], ["Ca", "4i", 0.3665, 0, 0.1029], ["In", "4i", 0.4027, 0, 0.5549], ["P", "4i", 0.1357, 0, 0.9322]], "relaxed_in": "r²SCAN+rVV10", "starting_structure": "a calculated one from the Alexandria database"}, "values": {"filled_shells": {"In 5s": {"electrons_per_atom": 1.5, "centre_eV": -5.2, "lower_mark_eV": -6.3, "upper_mark_eV": -2.9}, "In 5p": {"electrons_per_atom": 3.2, "centre_eV": -1.18, "lower_mark_eV": -3.5, "upper_mark_eV": -0.3}, "P 3p": {"electrons_per_atom": 5.0, "centre_eV": -2.18, "lower_mark_eV": -3.1, "upper_mark_eV": -1.1}}, "states_at_the_fermi_level_per_eV_per_atom": 0.3, "mean_states_per_eV_per_atom_in_ranges_from_the_fermi_level": {"−1.5 to 0 eV": 0.57, "−0.3 to 0 eV": 0.33, "0 to 0.3 eV": 0.26, "0 to 1.5 eV": 0.46}, "shares_at_the_fermi_level_percent": {"In 5p": 46, "Ca 3d": 41, "P 3p": 3, "In 5s": 1, "the rest": 8}, "states_at_the_fermi_level_per_eV_per_atom_of_its_element": {"Ca 3d": 0.2, "In 5s": 0.021, "In 5p": 0.68, "P 3p": 0.048}}, "ground_state": {"method": "r²SCAN+rVV10", "program": "our DFT code", "energy_above_hull_meV_per_atom": 91, "magnetic_order": "none"}, "notes_on_the_results": {"notes": ["Within 1.5 eV of the Fermi level the density of states, per eV and atom and averaged over about 0.1 eV, is highest (0.93) at +1.25 eV. Within 1.5 eV of the Fermi level it is lowest (0.24) at +0.30 eV."]}, "run_times": {"this_property": ["Our DFT code, r²SCAN+rVV10 single point with density of states, 2 runs (10 atoms, 245 k-points, 1,352-point k-mesh for the density of states): 50 to 53 s each on 16 vCPUs (AMD EPYC).", "Of these, the runs added for the analysis of the shells (methods run: r²SCAN+rVV10) used 13 vCPU-minutes.", "Of these, the runs added for the analysis of the Fermi level (methods run: r²SCAN+rVV10) used 14 vCPU-minutes.", "A calculation may also rest on runs that weren't added for it."]}}